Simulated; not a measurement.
{"formula": "In3GaN4", "space_group": "Cm", "property": "point defect", "of": {"defect": "In vacancy", "site": ["In", "2a", 0, 0, 0]}, "method": {"name": "HSE06 supercell at one k-point, with the atoms relaxed from where r²SCAN left them after a search in PBEsol, and corrected for its size, with r²SCAN's changes of energy in a larger supercell of 144 atoms", "program": "VASP 6.6.1, with our DFT code for the band gap and the permittivities, and pydefect 0.10.1 for the correction", "known_error": "This sort of defect wasn't checked systematically, but donors' levels deeper than 0.1 eV were 0.3 eV from measured ones on average, and anion vacancies' 0.5 eV; those tests had no larger supercell and no relaxation in the hybrid."}, "notes": ["At a charge of −1 or above, the vacancy's holes can bond the anions around it in many ways. So further starting structures brought those anions together, or moved one towards the empty site. The most promising new structures, if any, were also relaxed in r²SCAN, and count where it finds them clearly lower. A still lower one isn't ruled out."], "caution": "Some of these results are doubtful; see the notes after them.", "structure": {"cell": {"a": 12.681, "b": 3.449, "c": 5.992, "beta": 117.93}, "sites": [["In", "2a", 0, 0, 0], ["In", "2a", 0.2441, 0, 0.9068], ["In", "2a", 0.4888, 0, 0.4893], ["Ga", "2a", 0.7457, 0, 0.4176], ["N", "2a", 0.1947, 0, 0.2137], ["N", "2a", 0.4337, 0, 0.0975], ["N", "2a", 0.6827, 0, 0.6624], ["N", "2a", 0.9213, 0, 0.5933]], "relaxed_in": "r²SCAN", "starting_structure": "an ordered model of a disordered alloy, made by putting other elements into a structure from the Materials Project or the Crystallography Open Database and relaxing it with the learned potential PET-OMat"}, "values": {"host_band_gap_eV": 1.02, "stable_charges": [3, 2, 1, 0], "further_charges_may_be_stable": true, "transition_levels": [{"charges": "+3/+2", "above_valence_band_eV": 0.92, "below_conduction_band_eV": 0.1}, {"charges": "+2/+1", "above_valence_band_eV": 0.92, "below_conduction_band_eV": 0.1}, {"charges": "+1/0", "above_valence_band_eV": 1.02, "below_conduction_band_eV": 0.0, "kind": "shallow donor"}]}, "ground_state": {"method": "r²SCAN", "program": "our DFT code", "energy_above_hull_meV_per_atom": 47, "magnetic_order": "none"}, "notes_on_the_results": {"notes": ["Charges from +3 to −3 were calculated, in a supercell of 72 atoms whose images lie 10.3 Å apart. There, at one mean-value k-point, away from Γ, VASP relaxed 152 defect structures with PBEsol, and then, with r²SCAN, the best at each charge that the defect held. A relaxation stops, often at its first step in the second functional, once it is predicted to gain under 4 meV more in the first or 8 meV in the second, and that gain is counted. One that runs out of steps may have up to 50 meV left. The size correction (after Kumagai and Oba) uses a static permittivity of 11.9 to 13.2 by axis, from our DFT code's perturbation theory with r²SCAN. That functional gives this crystal a direct gap of only 0.33 eV, so the permittivity is a rough one, from a coarse k-mesh that avoids the points of high symmetry. Each of three sites of In had its own search through the charges. The numbers here are for the site In1, on which the defect costs least in r²SCAN, to within 0.1 eV, in mid-gap.", "VASP then relaxed the perfect cell and seven of the defect's structures in HSE06, on the same lattice. The perfect cell's atoms moved by up to 0.01 Å, which gained 0.01 eV, and the defect's structures were given the same moves beforehand. The valence-band top is the perfect cell's highest level, moved by r²SCAN's step from its k-point to the true top. The gap of 1.02 eV is HSE06's by our DFT code on r²SCAN's structure, plus the 0.01 eV by which relaxing widened it at the cell's k-point.", "With r²SCAN, VASP also relaxed the states that are stable or nearly so in a larger supercell, of 144 atoms whose images lie 13.2 Å apart, and corrected them likewise. That changed their energies by −0.05 eV at +3, 0.00 eV at +2 and +0.03 eV at +1. HSE06 wasn't run in that cell, and its energies at those charges are given the same changes.", "As the Fermi level rises through the gap, the defect's charge goes from +3 to +2, then +1, then 0. (+3/+2) lies 0.92 eV above the valence-band top and 0.10 eV below the conduction-band bottom. (+2/+1) lies 0.92 eV above the valence-band top and 0.10 eV below the conduction-band bottom. (+1/0) is shallow: no deeper state of its electron was found, and a hydrogen-like model with a calculated band mass of 0.082 free-electron masses binds it by under 0.01 eV. No negative state was found to be stable in the gap.", "Counting from the valence-band top, the study from r²SCAN's energies, in HSE06's gap of 1.01 eV on r²SCAN's structure, has (+3/+2) at 0.70 eV; (+2/+1) at 0.89 eV; (+1/0) shallow, under 0.01 eV from the conduction-band bottom by a hydrogen-like model.", "At a charge of +1, one N atom nearby moves 2.4 Å, into the empty site, and then has 2 N at 1.33 Å. At a charge of +2, with one unpaired electron and 76% of the atoms' spin on one N, one N atom nearby moves 2.7 Å, into the empty site, and then has 2 N at 1.32 Å. At a charge of +3, one N atom nearby moves 2.9 Å, into the empty site, and then has 3 N at 1.30 to 1.42 Å.", "The defect's own relaxation in HSE06 gained 0.04 eV at +3, 0.07 eV at +2, 0.09 eV at +1, 0.02 eV at 0, 0.02 eV at −1, 0.03 eV at −2 and 0.02 eV at −3.", "The levels on the other sites are only for information, and are from r²SCAN's energies in the first supercell, counted from HSE06's valence-band top. On In2 it costs 0.12 eV more in mid-gap, and has (+3/+1) at 0.62 eV; (+1/0) shallow, under 0.01 eV from the conduction-band bottom by a hydrogen-like model. On In3 it costs 0.32 eV more in mid-gap, and has (+3/+1) at 0.59 eV; (+1/0) shallow, under 0.01 eV from the conduction-band bottom by a hydrogen-like model.", "At a charge of +3 it has in effect become N on In's site beside a vacancy of N. No barrier to that change was calculated, so a plain vacancy may persist, with other levels. Only the nearest neighbours are listed, so longer bonds may be left out. An element's sites are numbered in the order in which the structure lists them.", "The study in r²SCAN has these doubts, which the hybrid hasn't tested. With the Fermi level at the conduction-band bottom, Ga on In's site and a distant vacancy of Ga together cost 0.6 eV less, so there this vacancy may turn into such a pair.", "A shallow level's depth isn't the hybrid's own, since the model takes its mass and permittivity from the study in r²SCAN. The charge +2 is stable by only 0.01 eV, which is within this method's error, so it may not be stable at all.", "The remaining notes are on the crystal's structure and ground state.", "Another structure of this formula, one from the Materials Project in space group P6_3mc, lies 26 meV per atom below the crystal.", "In r²SCAN, a gap as narrow as this crystal's is often half the real one, or less."]}, "run_times": {"this_property": ["Our DFT code, r²SCAN single point (8 atoms, 80 k-points): 6 s on 4 vCPUs (Intel Xeon 6975P-C).", "Our DFT code, HSE06 single point with band energies (8 atoms, 135 k-points, bands at 1 k-point): 65 s on 16 vCPUs (AMD EPYC).", "Our DFT code, r²SCAN single point with band energies (8 atoms, 225 k-points, bands at 4 k-points): 16 s on 4 vCPUs (Intel Xeon).", "Our DFT code, r²SCAN DFPT permittivity and Born charges with their ground state (8 atoms, 80 k-points): 64 s on 16 vCPUs (AMD EPYC).", "Our DFT code, r²SCAN DFPT Γ-point phonons with their ground state (8 atoms, 80 k-points): 5.4 min on 16 vCPUs (AMD EPYC).", "pydefect, finite-size charge corrections, 186 runs: 1 to 4 s each on 4 vCPUs, summing to 7.3 min.", "Its runs, timed or not, include those on the perfect crystal, and the semilocal search for the defect's structures."]}}